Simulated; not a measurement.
{"formula": "CuNi6S8", "space_group": "R-3", "property": "electric field gradients and quadrupole couplings", "method": {"name": "r²SCAN", "program": "our DFT code", "known_error": "In our tests on 74 crystals, none a known magnet or with a U, 83 quadrupole couplings lay typically 10% from the measured ones, but small ones can be far off, and in four salts with nearly degenerate d orbitals Fe's Mössbauer splittings were mostly 1.6 to 3 times too large."}, "notes": ["The gradients are for atoms at rest. Vzz is the tensor's principal value of largest size. A coupling is the size of eQVzz/h, for the isotope's tabulated quadrupole moment Q (Stone, IAEA, INDC(NDS)-0833, 2021). A site's number counts its element's sites in the structure's order.", "The gradient at Ni is less sure than the known error says. In our repeats of gradients over 0.3 × 10²¹ V/m² that passed our other checks, our DFT code's and VASP's sizes differed by over a quarter at 17 of 48 sites of Ni and 12 of 44 of Ir, against 4% of all others.", "The gradients are those of the magnetic state, whose order, uneven filling of the orbitals or slight distortion can give a site a gradient or an asymmetry that the structure's symmetry forbids. Where it makes a site's atoms differ, the largest is given. An NQR line leaves out the hyperfine field of that order, which would split it.", "The remaining notes are on the crystal's structure and ground state.", "Without a U, r²SCAN can turn an insulating sulfide or selenide with moments into a metal, as r²SCAN did GaV₄S₈ in our tests, though most such metals had no gap in HSE06 either."], "caution": "Some of these results are doubtful; see the notes after them.", "values": {"sites": {"Cu": {"Vzz_1e21_V_per_m2": -6.04, "asymmetry": 0.0, "Vzz_axis": "along c (towards a neighbouring S)", "isotope": "63Cu", "quadrupole_coupling_size_MHz": 32.1, "highest_NQR_line_MHz": 16.1}, "Ni": {"Vzz_1e21_V_per_m2": -5.33, "asymmetry": 0.28, "isotope": "61Ni", "quadrupole_coupling_size_MHz": 20.9, "highest_NQR_line_MHz": 10.6}, "S1": {"Vzz_1e21_V_per_m2": 4.33, "asymmetry": 0.0, "isotope": "33S", "quadrupole_coupling_size_MHz": 7.27, "highest_NQR_line_MHz": 3.64}, "S2": {"Vzz_1e21_V_per_m2": 5.17, "asymmetry": 0.36, "isotope": "33S", "quadrupole_coupling_size_MHz": 8.68, "highest_NQR_line_MHz": 4.43}}}, "structure": {"cell": {"a": 9.161, "c": 9.783}, "sites": [["Cu", "3a", 0, 0, 0], ["Ni", "18f", 0.0209, 0.1886, 0.3767], ["S", "6c", 0, 0, 0.2217], ["S", "18f", 0.0404, 0.4104, 0.2526]], "relaxed_in": "r²SCAN", "starting_structure": "a calculated one from the Alexandria database"}, "ground_state": {"method": "r²SCAN", "program": "our DFT code", "energy_above_hull_meV_per_atom": 108, "magnetic_order": "ferromagnetic"}, "notes_on_the_results": {"notes": ["By Löwdin's projections, Cu's d orbitals hold 9.74 electrons, and dxy + dx²−y² − (dxz + dyz)/2 − dz² is +0.16, with z along the axis of Vzz. These counts move charge from anions to cations, so they compare only between sites with like neighbours, and to about 0.03 electron. A positive imbalance makes Vzz more positive, but uneven p orbitals, which aren't counted, often outweigh it.", "At Ni, S1 and S2, a coarser mesh of k-points may change the gradient by up to a quarter, or by 0.04 × 10²¹ V/m² where it is small.", "The remaining notes are on the crystal's structure and ground state.", "DFT often gives a metal weak moments that the real one lacks, so this one's may not be real."]}, "run_times": {"this_property": ["Our DFT code, r²SCAN single point with electric field gradients, 2 runs (15 atoms, spin-polarised): 78 s (432 k-points) and 2.2 min (896 k-points) on 16 vCPUs (Intel Xeon).", "Our DFT code, r²SCAN single point (15 atoms, 432 k-points, spin-polarised): 37 s on 16 vCPUs (AMD EPYC).", "Together these used 65 vCPU-minutes."]}}